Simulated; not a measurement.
{"formula": "Cu2ZnGeTe4", "space_group": "I-4", "property": "point defect", "of": {"defect": "Li on Zn's site"}, "method": {"name": "HSE06 supercell at one k-point, with the atoms held where r²SCAN+rVV10 left them after a search in PBEsol, and corrected for its size", "program": "VASP 6.6.1, with our DFT code for the band gap and the permittivities, and pydefect 0.10.1 for the correction", "known_error": "Only two deep acceptors' levels were checked, which were 0.06 and 0.13 eV deeper than measured; those tests had no host whose gap r²SCAN closes."}, "notes": ["A shallow level's depth isn't the hybrid's own, since the model takes its mass and permittivity from the study in r²SCAN.", "The remaining notes are on the crystal's structure and ground state.", "r²SCAN+rVV10 puts Cu's and Ag's filled d levels too high, so such a compound's gap is typically 0.6 to 1.1 eV too narrow, and can close."], "caution": "Some of these results are doubtful; see the notes after them.", "structure": {"cell": {"a": 5.991, "c": 11.923}, "sites": [["Cu", "2a", 0, 0, 0], ["Cu", "2c", 0, 0.5, 0.25], ["Zn", "2b", 0, 0, 0.5], ["Ge", "2d", 0, 0.5, 0.75], ["Te", "8g", 0.239, 0.2491, 0.1236]], "relaxed_in": "r²SCAN+rVV10", "starting_structure": "a calculated one from the Materials Project"}, "values": {"host_band_gap_eV": 0.55, "stable_charges": [0, -1], "transition_levels": [{"charges": "0/-1", "above_valence_band_eV": 0.02, "below_conduction_band_eV": 0.53, "kind": "shallow acceptor"}]}, "ground_state": {"method": "r²SCAN+rVV10", "program": "our DFT code", "energy_above_hull_meV_per_atom": 11, "magnetic_order": "none"}, "notes_on_the_results": {"notes": ["Charges from +1 to −1 were calculated, in a supercell of 48 atoms whose images lie 11.2 Å apart. There, at one mean-value k-point, away from Γ, VASP relaxed six defect structures with PBEsol, and then, with r²SCAN+rVV10, the best at each charge that the defect held. A relaxation stops, often at its first step in the second functional, once it is predicted to gain under 4 meV more in the first or 8 meV in the second, and that gain is counted. One that runs out of steps may have up to 50 meV left. The size correction (after Kumagai and Oba) uses a static permittivity of 14.5 to 14.8 by axis, from our DFT code's perturbation theory with r²SCAN. That functional gives this crystal a direct gap of only 0.22 eV, so the permittivity is a rough one, from a coarse k-mesh that avoids the points of high symmetry.", "VASP then ran HSE06 on two of the defect's structures and on the perfect cell, with the atoms held. Those are the states that were stable in r²SCAN or might become so, and the hybrid hasn't tested any other charge. The valence-band top is the perfect cell's highest level, moved by r²SCAN's step from its k-point to the true top, and the gap of 0.5 eV is HSE06's by our DFT code. Spin–orbit coupling is left out, and may narrow that gap by up to a few tenths of an eV.", "As the Fermi level rises through the gap, the defect's charge goes from 0 to −1. (0/−1) is shallow: no deeper state of its hole was found, and a hydrogen-like model with a calculated band mass of 0.33 free-electron masses binds it by roughly 0.021 eV. No positive state was found to be stable in the gap.", "Counting from the valence-band top, the study from r²SCAN+rVV10's energies, in the same gap, has (0/−1) shallow, about 0.021 eV from the valence-band top by a hydrogen-like model.", "At a charge of −1, it has 4 Te at 2.63 Å, where Zn had 4 Te at 2.62 Å.", "In HSE06 some of the charge is in a band at a charge of 0, so that state is left out.", "These further numbers aren't settled. A state at a charge of 0 isn't counted, since some of the charge is in a band. If it is counted, then by HSE06's own states, at 0 and −1, (0/−1) lies 0.07 eV above the valence-band top. The energy of so spread a hole depends on the cell. At its one k-point, the perfect crystal's highest filled level lies 0.17 eV below the valence-band top, and the hole gains up to 0.10 eV by exchange with itself.", "With so narrow a gap in r²SCAN the bands are far from parabolic, so the band mass is rough, and so is a shallow level's depth. Only the nearest neighbours are listed, so longer bonds may be left out.", "In r²SCAN+rVV10 the crystal's bands meet or nearly do, so its step to the valence-band top is rough."]}, "run_times": {"this_property": ["Our DFT code, r²SCAN single point, 2 runs (8 atoms): 10 s (4×4×4 k-mesh) and 24 s (432 k-points) on 4 vCPUs (AMD EPYC).", "Our DFT code, r²SCAN single point with band energies (8 atoms, 200 k-points, bands at 162 k-points): 18 s on 16 vCPUs (AMD EPYC).", "Our DFT code, r²SCAN single point with band energies, 3 runs (8 atoms): from 11 s (5×5×5 k-mesh, bands at 4 k-points) to 15 s (200 k-points, bands at 3 k-points) on 4 vCPUs (AMD EPYC), summing to 41 s.", "Our DFT code, HSE06 single point with band energies, 2 runs (8 atoms, 75 k-points, bands at 3 k-points): 68 to 72 s each on 16 vCPUs (AMD EPYC).", "Our DFT code, HSE06 single point (8 atoms, 75 k-points): 43 s on 16 vCPUs (AMD EPYC).", "Our DFT code, r²SCAN DFPT permittivity and Born charges with their ground state (8 atoms, 4×4×4 k-mesh): 3.2 min on 16 vCPUs (AMD EPYC).", "Our DFT code, r²SCAN DFPT Γ-point phonons with their ground state (8 atoms, 4×4×4 k-mesh): 11 min on 16 vCPUs (AMD EPYC).", "pydefect, finite-size charge corrections, 6 runs: 2 to 3 s each on 4 vCPUs (AMD EPYC), summing to 15 s.", "Its runs, timed or not, include those on the perfect crystal, and the semilocal search for the defect's structures."]}}